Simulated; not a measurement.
{"formula": "CdS", "space_group": "R3m", "property": "dielectric response", "method": {"name": "r²SCAN perturbation theory for the field, and r²SCAN+rVV10 finite displacements for the vibrations, at 0 K", "program": "dft", "known_error": "In our tests against measurements, in r²SCAN, electronic permittivities of main-group and closed-shell compounds were typically 4% too high (65 crystals), and static ones under 20 were 4% off (85, mostly measured at room temperature)."}, "notes": ["The indices and the reflectance, at normal incidence, hold well below the gap and above the vibrations, and the polarisability is by Clausius and Mossotti's relation. A single permittivity is a mean over directions, and the single index and the reflectance follow from the mean electronic permittivity. The principal indices are listed lowest first, and the birefringence is their spread.", "Tensors have x along a and y in the plane of a and b, and a Born tensor is that of the atom at its site's listed position, with a row for each direction of the field. An element's sites are numbered in the structure's order.", "The listed frequencies are harmonic, at Γ and transverse, with each degenerate set given once. Stability away from Γ wasn't calculated.", "The static permittivity is for a cell that keeps its shape, so it leaves out any part from a piezoelectric strain.", "The remaining notes are on the crystal's structure and ground state.", "The gap in r²SCAN+rVV10 is typically 20 to 30% too narrow, by our tests."], "structure": {"cell": {"a": 4.142, "c": 50.553}, "sites": [["Cd", "3a", 0, 0, 0], ["Cd", "3a", 0, 0, 0.1333], ["Cd", "3a", 0, 0, 0.2666], ["Cd", "3a", 0, 0, 0.4], ["Cd", "3a", 0, 0, 0.5333], ["S", "3a", 0, 0, 0.0502], ["S", "3a", 0, 0, 0.1835], ["S", "3a", 0, 0, 0.3168], ["S", "3a", 0, 0, 0.4502], ["S", "3a", 0, 0, 0.5835]], "relaxed_in": "r²SCAN+rVV10", "starting_structure": "a calculated one from the Alexandria database"}, "values": {"static_permittivity": 8.76, "electronic_permittivity": 5.42, "ionic_permittivity": 3.34, "refractive_index": 2.33, "principal_refractive_indices": [2.324, 2.324, 2.334], "birefringence": 0.009, "reflectance_below_the_gap": 0.159, "electronic_polarisability_Å3_per_formula_unit": 7.12, "static_permittivity_tensor": [[8.62, 0, 0], [0, 8.62, 0], [0, 0, 9.03]], "electronic_permittivity_tensor": [[5.4, 0, 0], [0, 5.4, 0], [0, 0, 5.45]], "born_charges_e": [{"site": "Cd1", "mean": 2.17}, {"site": "Cd2", "mean": 2.16, "tensor": [[2.13, 0, 0], [0, 2.13, 0], [0, 0, 2.21]]}, {"site": "Cd3", "mean": 2.17, "tensor": [[2.15, 0, 0], [0, 2.15, 0], [0, 0, 2.22]]}, {"site": "Cd4", "mean": 2.16, "tensor": [[2.13, 0, 0], [0, 2.13, 0], [0, 0, 2.21]]}, {"site": "Cd5", "mean": 2.15, "tensor": [[2.13, 0, 0], [0, 2.13, 0], [0, 0, 2.21]]}, {"site": "S1", "mean": -2.16, "tensor": [[-2.14, 0, 0], [0, -2.14, 0], [0, 0, -2.21]]}, {"site": "S2", "mean": -2.16, "tensor": [[-2.13, 0, 0], [0, -2.13, 0], [0, 0, -2.21]]}, {"site": "S3", "mean": -2.17, "tensor": [[-2.15, 0, 0], [0, -2.15, 0], [0, 0, -2.2]]}, {"site": "S4", "mean": -2.16, "tensor": [[-2.13, 0, 0], [0, -2.13, 0], [0, 0, -2.21]]}, {"site": "S5", "mean": -2.16, "tensor": [[-2.15, 0, 0], [0, -2.15, 0], [0, 0, -2.18]]}], "infrared_active_frequencies_cm-1": [28, 29, 39, 39, 82, 83, 129, 129, 231, 237, 242, 243, 250, 251, 297, 298, 300, 300], "permittivity_that_each_adds": [0.0, 0.0, 0.0, 0.0, 0.0, 0.0, 0.0, 0.0, 1.2, 2.13, 0.02, 0.0, 0.0, 0.0, 0.0, 0.0, 0.0, 0.0], "other_optical_frequencies_cm-1": [], "highest_polar_longitudinal_frequency_cm-1": 300}, "measured": ["Measured on CdS (P63mc): electronic permittivity 5.3.", "Measured on CdS (P63mc): electronic permittivity 5.32.", "Measured on CdS (P63mc): electronic permittivity 5.24.", "Measured on CdS (F-43m): highest zone-centre phonon 246 cm⁻¹ (film, 4.1 nm, 100 K, in situ resonant Raman).", "Measured on CdS (P63mc): refractive index 2.5 (average index).", "Measured on CdS (P63mc): refractive index 2.44.", "Measured on CdS (phase not stated): refractive index 2.51 (at 589 nm, hexagonal form).", "Measured on CdS (P63mc): size of the birefringence 0.03 (single crystal).", "Measured on CdS (P63mc): size of the birefringence 0.014 (single crystal, at 550 nm).", "Measured on CdS (P63mc): size of the birefringence 0.017 (single crystal, at 1400 nm).", "Measured on CdS (hexagonal, P63mc): static permittivity 8.9 (single crystal).", "Measured on CdS (P63mc): static permittivity 10.", "Measured on CdS (P63mc): static permittivity 9.5 (298 K).", "Measured on CdS (phase not stated): zone-centre LO phonon 37.9 meV, or 306 cm⁻¹ (mode labelled Gamma15).", "Measured on CdS (wurtzite, P63mc): zone-centre LO phonon 307 cm⁻¹ (E1, Raman spectroscopy).", "Measured on CdS (wurtzite, P63mc): zone-centre LO phonon 306 cm⁻¹."], "ground_state": {"method": "r²SCAN+rVV10", "program": "dft", "energy_above_hull_meV_per_atom": 0, "magnetic_order": "none"}, "notes_on_the_results": {"notes": ["Of the 3.34 that the ions add to the mean permittivity, 2.13 comes from the vibration at 237 cm⁻¹ (kinetic energy 78% S and 22% Cd) and 1.20 from that at 231 cm⁻¹ (78% S and 22% Cd). The polar vibrations' mean frequency, weighted by what each adds and taken over inverse squares, is 235 cm⁻¹.", "The lowest optical vibration's kinetic energy is 80% Cd and 20% S, and the highest one's 95% S."]}, "run_times": {"this_property": ["r²SCAN+rVV10 finite-difference Γ-point phonons with their ground state (10 atoms, 100 k-points): 33 s on 16 vCPUs (AMD EPYC).", "r²SCAN DFPT permittivity and Born charges with their ground state (10 atoms, 100 k-points, further k-points of its own for the field's response): 31 s on 16 vCPUs (AMD EPYC).", "Together these used 17 vCPU-minutes."]}}